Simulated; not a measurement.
{"formula": "C22H20Ag2F6N4O6S2", "space_group": "P-1", "property": "one free layer's structure and bands, and the energy to peel it off the crystal", "method": {"name": "r²SCAN+rVV10, with HSE06 for the gap that is marked so", "program": "dft", "known_error": "In our tests its exfoliation energies lay within the wide scatter of measurements for three crystals and 35% under the one measurement for a fourth, the gaps of 11 monolayers were on average a fifth narrower than tunnelling spectra give on a substrate (which itself narrows them), and the ionisation energies of three dichalcogenides were within 0.15 eV of the usual values on a substrate, so that with the narrow gaps their affinities came out 0.4 to 0.6 eV too large, while wide-gap BN's ionisation energy was 1.5 eV too small. Those tests were all without HSE06."}, "notes": ["Energies are for each Å² that the layer has in the crystal.", "Here k is in the reciprocal vectors of the layer's cell.", "The layer's values leave out spin–orbit coupling.", "The shortest contact between the crystal's layers is H–F.", "The layer was relaxed with about 14 Å of vacuum between its images, keeping its symmetry, and wasn't tested for distortions or unstable vibrations. Its cell is converged to about 0.3% by its stress, with any steps made between relaxations in fixed cells.", "The space group and the ground state are the bulk crystal's, as are the sizes of the errors in the later notes, though their warnings about the method hold for the layer too.", "The remaining notes are on the crystal's structure and ground state.", "r²SCAN+rVV10 puts Cu's and Ag's filled d levels too high, so such a compound's gap is typically 0.6 to 1.1 eV too narrow, and can close."], "caution": "Some of these results are doubtful; see the notes after them.", "values": {"exfoliation_energy_meV_per_Å2": null, "exfoliation_energy_without_relaxing_the_layer_meV_per_Å2": 20.6, "layer_band_gap_eV": null, "layer_spacing_in_the_crystal_Å": 7.03, "shortest_contact_between_layers_Å": 2.42}, "structure": {"free_layer": {"layer_group_in_its_standard_setting": "p-1", "cell": {"a": 8.46, "b": 11.869, "gamma": 104.1}, "columns": ["element", "x", "y", "height_Å"], "atoms": [["Ag", 0.1574, 0.8713, -0.185], ["Ag", 0.8426, 0.1287, 0.185], ["C", 0.0312, 0.0721, -4.152], ["C", 0.5995, 0.159, -2.122], ["C", 0.8439, 0.3256, -1.893], ["C", 0.6744, 0.2856, -1.887], ["C", 0.9169, 0.4417, -1.674], ["C", 0.5779, 0.3641, -1.668], ["C", 0.8193, 0.5196, -1.441], ["C", 0.6492, 0.4807, -1.44], ["C", 0.5456, 0.9643, -1.27], ["C", 0.8981, 0.6378, -1.212], ["C", 0.53, 0.8874, -0.051], ["C", 0.47, 0.1126, 0.051], ["C", 0.1019, 0.3622, 1.212], ["C", 0.4544, 0.0357, 1.27], ["C", 0.3508, 0.5193, 1.44], ["C", 0.1807, 0.4804, 1.441], ["C", 0.4221, 0.6359, 1.668], ["C", 0.0831, 0.5583, 1.674], ["C", 0.3256, 0.7144, 1.887], ["C", 0.1561, 0.6744, 1.893], ["C", 0.4005, 0.841, 2.122], ["C", 0.9688, 0.9279, 4.152], ["O", 0.1877, 0.9917, -2.282], ["O", 0.1601, 0.192, -2.061], ["O", 0.9235, 0.028, -1.726], ["O", 0.0765, 0.9719, 1.726], ["O", 0.8399, 0.808, 2.061], ["O", 0.8123, 0.0083, 2.282], ["N", 0.9704, 0.7323, -1.022], ["N", 0.5931, 0.0885, -0.885], ["N", 0.4069, 0.9115, 0.885], ["N", 0.0296, 0.2677, 1.022], ["H", 0.674, 0.1253, -2.836], ["H", 0.4761, 0.1462, -2.53], ["H", 0.9204, 0.2663, -2.091], ["H", 0.6406, 0.9473, -1.919], ["H", 0.4303, 0.9469, -1.823], ["H", 0.0483, 0.4728, -1.692], ["H", 0.4462, 0.333, -1.691], ["H", 0.5749, 0.542, -1.274], ["H", 0.3521, 0.0998, -0.458], ["H", 0.492, 0.7967, -0.362], ["H", 0.508, 0.2033, 0.362], ["H", 0.6479, 0.9002, 0.458], ["H", 0.4251, 0.458, 1.274], ["H", 0.5538, 0.667, 1.691], ["H", 0.9517, 0.5272, 1.692], ["H", 0.5697, 0.0531, 1.823], ["H", 0.3594, 0.0527, 1.919], ["H", 0.0796, 0.7337, 2.091], ["H", 0.5239, 0.8538, 2.53], ["H", 0.326, 0.8747, 2.836], ["S", 0.0823, 0.0719, -2.358], ["S", 0.9177, 0.9281, 2.358], ["F", 0.1656, 0.1092, -4.882], ["F", 0.9549, 0.9659, -4.561], ["F", 0.9325, 0.1433, -4.37], ["F", 0.0675, 0.8567, 4.37], ["F", 0.0451, 0.0341, 4.561], ["F", 0.8344, 0.8908, 4.882]], "relaxed_in": "r²SCAN+rVV10"}, "bulk_crystal": {"cell": {"a": 7.692, "b": 8.94, "c": 10.012, "alpha": 76.92, "beta": 84.91, "gamma": 69.18}, "sites": [["Ag", "2i", 0.1168, 0.1476, 0.3836], ["C", "2i", 0.1497, 0.3203, 0.9664], ["C", "2i", 0.1974, 0.5479, 0.8039], ["C", "2i", 0.2154, 0.181, 0.0679], ["C", "2i", 0.2299, 0.5679, 0.3554], ["C", "2i", 0.2691, 0.4053, 0.9078], ["C", "2i", 0.3985, 0.1253, 0.1136], ["C", "2i", 0.4543, 0.3485, 0.95], ["C", "2i", 0.4576, 0.8903, 0.6124], ["C", "2i", 0.4645, 0.9758, 0.2261], ["C", "2i", 0.4826, 0.7911, 0.9477], ["C", "2i", 0.4839, 0.8594, 0.4688], ["O", "2i", 0.0804, 0.8642, 0.4021], ["O", "2i", 0.1131, 0.2523, 0.691], ["O", "2i", 0.1255, 0.8313, 0.1637], ["N", "2i", 0.1295, 0.665, 0.722], ["N", "2i", 0.4277, 0.0154, 0.3654], ["H", "2i", 0.009, 0.3615, 0.9298], ["H", "2i", 0.126, 0.1108, 0.1092], ["H", "2i", 0.3103, 0.9585, 0.6309], ["H", "2i", 0.3378, 0.8375, 0.9175], ["H", "2i", 0.3701, 0.2106, 0.5493], ["H", "2i", 0.3864, 0.0888, 0.7851], ["H", "2i", 0.3898, 0.8939, 0.2213], ["H", "2i", 0.3981, 0.7898, 0.4558], ["H", "2i", 0.4525, 0.5883, 0.0978], ["H", "2i", 0.5028, 0.2263, 0.3142], ["S", "2i", 0.0612, 0.7765, 0.2998], ["F", "2i", 0.1882, 0.4979, 0.4797], ["F", "2i", 0.2267, 0.4753, 0.2668], ["F", "2i", 0.4049, 0.5665, 0.357]], "relaxed_in": "r²SCAN+rVV10", "starting_structure": "a measured one from the Crystallography Open Database"}}, "ground_state": {"method": "r²SCAN+rVV10", "program": "dft", "energy_above_hull_meV_per_atom": 322, "magnetic_order": "none"}, "notes_on_the_results": {"notes": ["As the free layer relaxes it breaks or forms bonds (Ag–O goes from 3.41 to 2.52 Å), so it's no longer the crystal's layer. So the relaxed layer's figures are unreliable, and none is given as a value. Its structure is given as its runs left it.", "The layer changes its shape when it's freed, with atoms moving by up to 2.7 Å.", "The crystal's layers may have a better stacking, from which peeling would take more, but the search for it didn't settle.", "Where the edges lie is less sure than the gap, since other valleys may come close.", "In HSE06, by the DFT code, at the same positions and without spin–orbit coupling, the layer's gap is 3.85 eV, direct or nearly so. The crystal's gap in HSE06 is 4.14 eV."]}, "run_times": {"this_property": ["r²SCAN+rVV10 single point, 12 runs (62 atoms): from 12 s (24 k-points) to 29 s (6 k-points, cell with vacuum) on 16 vCPUs (AMD EPYC), summing to 3.3 min.", "r²SCAN+rVV10 relaxation in a fixed cell, 9 runs (62 atoms, 6 k-points, cell with vacuum): from 48 s (10 steps) to 1.9 min (18 steps) on 16 vCPUs (AMD EPYC), summing to 11 min.", "r²SCAN+rVV10 single point with band energies, 2 runs (62 atoms, 6 k-points, cell with vacuum): 32 s (bands at 14 k-points) and 94 s (bands at 47 k-points) on 16 vCPUs (AMD EPYC).", "HSE06 single point with band energies, 2 runs (62 atoms, bands at 2 k-points): 30 s (12 k-points) and 81 s (4 k-points, cell with vacuum) on 32 vCPUs (AMD EPYC).", "Together these used 5.5 vCPU-hours."]}}